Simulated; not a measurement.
{"formula": "Hf3Mn2Ni", "space_group": "P4/mmm", "property": "relaxed structure and formation energy", "method": {"name": "r²SCAN", "program": "our DFT code", "known_error": "On magnetic metals in our tests, it missed measured formation enthalpies by 0.08 eV per atom and volumes by 2% on average. Its competing phases and elements may have used any of our builds. Put on one zero, their energies agreed within 0.13 meV per atom in nine of ten, but about one magnetic run in fifty ended in another state."}, "notes": ["A learned potential took the relaxation's first steps, and DFT finished it. No distortion of lower symmetry was looked for, except any that an order of spins or orbitals brings, so the crystal may be unstable against one.", "The values with spin–orbit coupling rest on a further run, with no atom moved and the spins started along c. All the others leave it out. In our tests on six compounds, our DFT code and VASP differed by 0.01 eV per atom on average in the coupling's effect on the formation energy.", "The hull is built from a list of measured and predicted phases of these elements, in the same method. Most of those were relaxed by a learned potential and then loosely by DFT, which in a few left the potential's cell as it was.", "In our tests the cohesive energies of 22 transition metals missed by 0.4 eV per atom on average, and a compound carries its elements' errors in proportion.", "The states at the Fermi level are averaged over about 0.1 eV.", "A label such as Hf1 counts that element's sites, in the structure's order.", "The formation energy is relative to hcp Hf, antiferromagnetic δ-Mn (lower in r²SCAN than its usual form) and ferromagnetic fcc Ni.", "Our list of phases has no other structure of this formula, so none was compared."], "caution": "Some of these results are doubtful; see the notes after them.", "structure": {"cell": {"a": 3.163, "c": 9.352}, "sites": [["Hf", "1a", 0, 0, 0], ["Hf", "2g", 0, 0, 0.328], ["Mn", "2h", 0.5, 0.5, 0.1734], ["Ni", "1d", 0.5, 0.5, 0.5]], "relaxed_in": "r²SCAN", "before_relaxation": {"source": "a calculated one from the Alexandria database", "space_group": "P4/mmm", "cell": {"a": 3.174, "c": 9.422}, "sites": [["Hf", "1a", 0, 0, 0], ["Hf", "2g", 0, 0, 0.3279], ["Mn", "2h", 0.5, 0.5, 0.1727], ["Ni", "1d", 0.5, 0.5, 0.5]]}}, "values": {"formation_energy_eV_per_atom": -0.151, "energy_above_hull_meV_per_atom": 112, "cohesive_energy_eV_per_atom": 5.18, "band_gap_eV": 0.0, "states_at_fermi_level_per_eV_per_atom": 0.49, "unenhanced_sommerfeld_coefficient_mJ_per_K2_per_mol_of_atoms": 1.15, "density_g_per_cm3": 12.49, "volume_Å3_per_atom": 15.6, "magnetic_order": "ferromagnetic", "kind_of_order_is_decided_in_this_method": false, "net_moment_μB_per_formula_unit": 0.1, "formation_energy_with_spin_orbit_eV_per_atom": -0.161, "band_gap_with_spin_orbit_eV": 0.0, "dimensions_of_bonding": 3, "is_polar": false, "nearest_neighbours_Å": {"Hf–Mn": 2.66, "Hf–Ni": 2.75}, "neighbours": {"Hf1": "8 Mn at 2.76 Å and 6 Hf (2 at 3.07 and 4 at 3.16 Å)", "Hf2": "4 Mn at 2.66 Å, 4 Ni at 2.75 Å and 6 Hf (1 at 3.07, 4 at 3.16 and 1 at 3.22 Å)", "Mn": "8 Hf (4 at 2.66 and 4 at 2.76 Å), 1 Ni at 3.05 Å and 5 Mn (4 at 3.16 and 1 at 3.24 Å)", "Ni": "8 Hf at 2.75 Å, 2 Mn at 3.05 Å and 4 Ni at 3.16 Å"}, "lowest_mixture_of_other_formulas": [{"formula": "HfMn2", "space_group": "P6_3/mmc", "share_of_atoms": 0.5, "formation_energy_eV_per_atom": -0.192, "structure_is_from": "the Materials Project"}, {"formula": "HfNi", "space_group": "Cmcm", "share_of_atoms": 0.333, "formation_energy_eV_per_atom": -0.5, "structure_is_from": "the Materials Project"}, {"formula": "Hf", "share_of_atoms": 0.167}], "energy_above_that_mixture_meV_per_atom": 112}, "notes_on_the_results": {"notes": ["The magnetic order is undecided, since the lowest states are too close to rank with confidence. DFT often gives a metal weak moments that the real one lacks, so this one's may not be real.", "Its states at the Fermi level have no value with spin–orbit coupling, since the ground state and the further runs with it and without it don't all have the same net moment, which may or may not be the coupling's doing."]}, "run_times": {"relaxation_and_ground_state": ["The learned potential PET-OMat, first guess at the structure, which DFT may not use (6 atoms): 8 s on 4 vCPUs (AMD EPYC).", "Our DFT code, r²SCAN single point, 21 runs: from 6 s (6 atoms, 324 k-points, light settings) to 82 s (12 atoms, 192 k-points, spin-polarised, light settings) on 4 vCPUs (AMD EPYC), summing to 13 min.", "Our DFT code, r²SCAN relaxation, 3 runs (6 atoms, spin-polarised): from 15 s (392 k-points, 5 steps) to 24 s (384 k-points, 9 steps) on 16 vCPUs (AMD EPYC), summing to 59 s.", "Our DFT code, r²SCAN single point, 3 runs (spin-polarised, light settings): from 34 s to 4.0 min (both of those: 12 atoms, 144 k-points) on 4 vCPUs (AMD EPYC), summing to 5.5 min.", "Our DFT code, r²SCAN single point with band energies (6 atoms, 968 k-points, bands at 234 k-points, spin-polarised): 16 s on 16 vCPUs (AMD EPYC).", "Our DFT code, r²SCAN single point with density of states (6 atoms, 243 k-points, 1,944-point k-mesh for the density of states, spin-polarised): 15 s on 4 vCPUs (AMD EPYC).", "Our DFT code, r²SCAN+SOC single point with density of states (6 atoms, 243 k-points, 1,944-point k-mesh for the density of states): 25 s on 16 vCPUs (AMD EPYC).", "Together these used 1.7 vCPU-hours."]}}